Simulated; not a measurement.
{"formula": "SrFeBP2O8(OH)2", "space_group": "C2/c", "property": "infrared spectrum", "method": {"name": "r²SCAN+U (U = 2.5 eV on Fe), from the harmonic vibrations at Γ and the Born charges, with those charges from Berry phases, and with the electronic permittivity in HSE06", "program": "dft", "known_error": "In our tests of r²SCAN on 200 measured infrared and Raman lines of 41 crystals, half of the frequencies were within 1.6% and nine in ten within 7%, soft ones worst, but no intensity was compared with a measurement; none of those tests was on a magnet."}, "notes": ["In our tests HSE06's electronic permittivity was 5% below the measured one in MnO, and 7 to 25% below PBEsol+U's in four oxides.", "By symmetry, the optical modes are 23Ag + 25Bg, seen in Raman spectra alone; and 25Au + 26Bu, seen in infrared spectra alone.", "Only a few kinds of bond are examined in naming a mode's motion, so it may also stretch others.", "The magnetic order has less symmetry than the atoms, and the modes are averaged over its domains, so any splitting that it causes is left out.", "The lines are at their harmonic, transverse frequencies. Stability away from Γ wasn't calculated. Intensities are areas, averaged over directions and for a mole of the formula as it's written. A relative one has the largest as 100, and is null where symmetry forbids the line. Brackets give the direction of the field that is absorbed. Only the main shares of the kinetic energy are given.", "Harmonic stretches of bonds to H lie several per cent above the real ones.", "The remaining notes are on the crystal's structure and ground state.", "In our tests on oxides, the gap in r²SCAN with a U missed measured ones by 0.5 eV on average, and was about as often too wide as too narrow.", "r²SCAN+U can choose the wrong magnetic order, or give one to a crystal that really has none."], "structure": {"cell": {"a": 10.43, "b": 8.331, "c": 9.336, "beta": 117.18}, "sites": [["Sr", "4e", 0, 0.1505, 0.25], ["Fe", "4c", 0.25, 0.25, 0], ["H", "8f", 0.0208, 0.305, 0.5911], ["B", "4e", 0, 0.5363, 0.25], ["P", "8f", 0.2187, 0.0641, 0.6787], ["O", "8f", 0.0552, 0.3648, 0.8953], ["O", "8f", 0.1136, 0.4246, 0.2582], ["O", "8f", 0.1431, 0.1911, 0.5538], ["O", "8f", 0.1744, 0.1093, 0.1164], ["O", "8f", 0.1848, 0.083, 0.8221]], "relaxed_in": "r²SCAN+U (U = 2.5 eV on Fe)", "starting_structure": "a calculated one from the Materials Project"}, "values": {"infrared_active_lines": 51, "strongest_line_cm-1": 3187, "its_intensity_km_per_mol": 2929, "total_intensity_km_per_mol": 16922, "highest_polar_longitudinal_frequency_cm-1": 3233, "lines": [{"frequency_cm-1": 67, "symmetry": "Bg", "relative_intensity": null, "raman_active": true, "kinetic_energy": "Sr 65%, O 28%"}, {"frequency_cm-1": 88, "symmetry": "Ag", "relative_intensity": null, "raman_active": true, "kinetic_energy": "O 43%, Sr 36%, P 18%"}, {"frequency_cm-1": 110, "symmetry": "Bg", "relative_intensity": null, "raman_active": true, "kinetic_energy": "Sr 66%, O 25%"}, {"frequency_cm-1": 116, "symmetry": "Bu (⊥ b)", "relative_intensity": 0, "raman_active": false, "kinetic_energy": "Sr 45%, O 29%"}, {"frequency_cm-1": 125, "symmetry": "Bu (⊥ b)", "relative_intensity": 2, "raman_active": false, "kinetic_energy": "Sr 54%, O 34%"}, {"frequency_cm-1": 139, "symmetry": "Bg", "relative_intensity": null, "raman_active": true, "kinetic_energy": "O 67%"}, {"frequency_cm-1": 141, "symmetry": "Ag", "relative_intensity": null, "raman_active": true, "kinetic_energy": "O 56%, Sr 37%"}, {"frequency_cm-1": 146, "symmetry": "Bu (⊥ b)", "relative_intensity": 2, "raman_active": false, "kinetic_energy": "O 67%, Sr 17%"}, {"frequency_cm-1": 148, "symmetry": "Au (∥ b)", "relative_intensity": 0, "raman_active": false, "kinetic_energy": "O 37%, Fe 34%, Sr 22%"}, {"frequency_cm-1": 157, "symmetry": "Au (∥ b)", "relative_intensity": 3, "raman_active": false, "kinetic_energy": "O 37%, Sr 34%, Fe 17%"}, {"frequency_cm-1": 166, "symmetry": "Au (∥ b)", "relative_intensity": 0, "raman_active": false, "kinetic_energy": "O 54%, Fe 22%"}, {"frequency_cm-1": 166, "symmetry": "Bg", "relative_intensity": null, "raman_active": true, "kinetic_energy": "O 77%"}, {"frequency_cm-1": 175, "symmetry": "Bu (⊥ b)", "relative_intensity": 1, "raman_active": false, "kinetic_energy": "O 76%"}, {"frequency_cm-1": 184, "symmetry": "Bg", "relative_intensity": null, "raman_active": true, "kinetic_energy": "O 70%, Sr 19%"}, {"frequency_cm-1": 188, "symmetry": "Bu (⊥ b)", "relative_intensity": 2, "raman_active": false, "kinetic_energy": "O 69%, Sr 17%"}, {"frequency_cm-1": 194, "symmetry": "Ag", "relative_intensity": null, "raman_active": true, "kinetic_energy": "O 78%", "motion": "bends H₂BP₂O₁₀ groups"}, {"frequency_cm-1": 199, "symmetry": "Ag", "relative_intensity": null, "raman_active": true, "kinetic_energy": "O 74%, P 20%"}, {"frequency_cm-1": 202, "symmetry": "Au (∥ b)", "relative_intensity": 0, "raman_active": false, "kinetic_energy": "O 88%", "motion": "bends H₂BP₂O₁₀ groups"}, {"frequency_cm-1": 204, "symmetry": "Au (∥ b)", "relative_intensity": 0, "raman_active": false, "kinetic_energy": "O 70%, Fe 17%", "motion": "bends H₂BP₂O₁₀ groups"}, {"frequency_cm-1": 204, "symmetry": "Bg", "relative_intensity": null, "raman_active": true, "kinetic_energy": "O 75%, P 17%"}, {"frequency_cm-1": 208, "symmetry": "Bu (⊥ b)", "relative_intensity": 6, "raman_active": false, "kinetic_energy": "O 47%, Fe 29%"}, {"frequency_cm-1": 215, "symmetry": "Ag", "relative_intensity": null, "raman_active": true, "kinetic_energy": "O 90%", "motion": "bends H₂BP₂O₁₀ groups"}, {"frequency_cm-1": 218, "symmetry": "Bg", "relative_intensity": null, "raman_active": true, "kinetic_energy": "O 73%"}, {"frequency_cm-1": 224, "symmetry": "Au (∥ b)", "relative_intensity": 4, "raman_active": false, "kinetic_energy": "Fe 51%, O 41%"}, {"frequency_cm-1": 230, "symmetry": "Bu (⊥ b)", "relative_intensity": 12, "raman_active": false, "kinetic_energy": "Fe 59%, O 32%"}, {"frequency_cm-1": 247, "symmetry": "Bg", "relative_intensity": null, "raman_active": true, "kinetic_energy": "O 77%", "motion": "bends H₂BP₂O₁₀ groups"}, {"frequency_cm-1": 266, "symmetry": "Bu (⊥ b)", "relative_intensity": 0, "raman_active": false, "kinetic_energy": "Fe 61%, O 32%"}, {"frequency_cm-1": 270, "symmetry": "Bu (⊥ b)", "relative_intensity": 1, "raman_active": false, "kinetic_energy": "O 63%, Fe 28%", "motion": "bends H₂BP₂O₁₀ groups"}, {"frequency_cm-1": 274, "symmetry": "Au (∥ b)", "relative_intensity": 0, "raman_active": false, "kinetic_energy": "Fe 67%, O 28%"}, {"frequency_cm-1": 278, "symmetry": "Au (∥ b)", "relative_intensity": 0, "raman_active": false, "kinetic_energy": "O 73%, P 17%", "motion": "bends H₂BP₂O₁₀ groups"}, {"frequency_cm-1": 280, "symmetry": "Ag", "relative_intensity": null, "raman_active": true, "kinetic_energy": "O 71%, P 24%", "motion": "bends H₂BP₂O₁₀ groups"}, {"frequency_cm-1": 302, "symmetry": "Ag", "relative_intensity": null, "raman_active": true, "kinetic_energy": "O 86%", "motion": "bends H₂BP₂O₁₀ groups"}, {"frequency_cm-1": 339, "symmetry": "Bu (⊥ b)", "relative_intensity": 13, "raman_active": false, "kinetic_energy": "O 78%", "motion": "bends H₂BP₂O₁₀ groups"}, {"frequency_cm-1": 343, "symmetry": "Bg", "relative_intensity": null, "raman_active": true, "kinetic_energy": "O 82%", "motion": "bends H₂BP₂O₁₀ groups"}, {"frequency_cm-1": 351, "symmetry": "Au (∥ b)", "relative_intensity": 9, "raman_active": false, "kinetic_energy": "O 72%", "motion": "bends H₂BP₂O₁₀ groups"}, {"frequency_cm-1": 372, "symmetry": "Ag", "relative_intensity": null, "raman_active": true, "kinetic_energy": "O 92%", "motion": "bends H₂BP₂O₁₀ groups"}, {"frequency_cm-1": 379, "symmetry": "Au (∥ b)", "relative_intensity": 11, "raman_active": false, "kinetic_energy": "O 78%, Fe 17%", "motion": "bends H₂BP₂O₁₀ groups"}, {"frequency_cm-1": 380, "symmetry": "Bg", "relative_intensity": null, "raman_active": true, "kinetic_energy": "O 95%", "motion": "bends H₂BP₂O₁₀ groups"}, {"frequency_cm-1": 382, "symmetry": "Bu (⊥ b)", "relative_intensity": 8, "raman_active": false, "kinetic_energy": "O 89%", "motion": "bends H₂BP₂O₁₀ groups"}, {"frequency_cm-1": 385, "symmetry": "Ag", "relative_intensity": null, "raman_active": true, "kinetic_energy": "O 96%", "motion": "bends H₂BP₂O₁₀ groups"}, {"frequency_cm-1": 400, "symmetry": "Au (∥ b)", "relative_intensity": 0, "raman_active": false, "kinetic_energy": "O 84%", "motion": "bends H₂BP₂O₁₀ groups"}, {"frequency_cm-1": 403, "symmetry": "Bu (⊥ b)", "relative_intensity": 1, "raman_active": false, "kinetic_energy": "O 82%", "motion": "bends H₂BP₂O₁₀ groups"}, {"frequency_cm-1": 425, "symmetry": "Bg", "relative_intensity": null, "raman_active": true, "kinetic_energy": "O 94%", "motion": "bends H₂BP₂O₁₀ groups"}, {"frequency_cm-1": 446, "symmetry": "Ag", "relative_intensity": null, "raman_active": true, "kinetic_energy": "O 91%", "motion": "bends H₂BP₂O₁₀ groups"}, {"frequency_cm-1": 448, "symmetry": "Au (∥ b)", "relative_intensity": 1, "raman_active": false, "kinetic_energy": "O 83%", "motion": "bends H₂BP₂O₁₀ groups"}, {"frequency_cm-1": 495, "symmetry": "Au (∥ b)", "relative_intensity": 0, "raman_active": false, "kinetic_energy": "O 84%", "motion": "bends H₂BP₂O₁₀ groups"}, {"frequency_cm-1": 495, "symmetry": "Bg", "relative_intensity": null, "raman_active": true, "kinetic_energy": "O 81%, P 16%", "motion": "bends H₂BP₂O₁₀ groups"}, {"frequency_cm-1": 499, "symmetry": "Ag", "relative_intensity": null, "raman_active": true, "kinetic_energy": "O 84%", "motion": "bends H₂BP₂O₁₀ groups"}, {"frequency_cm-1": 499, "symmetry": "Bu (⊥ b)", "relative_intensity": 6, "raman_active": false, "kinetic_energy": "O 73%, P 22%", "motion": "bends H₂BP₂O₁₀ groups"}, {"frequency_cm-1": 521, "symmetry": "Bu (⊥ b)", "relative_intensity": 7, "raman_active": false, "kinetic_energy": "O 72%, P 21%", "motion": "bends H₂BP₂O₁₀ groups"}, {"frequency_cm-1": 529, "symmetry": "Bg", "relative_intensity": null, "raman_active": true, "kinetic_energy": "O 75%, P 21%", "motion": "bends H₂BP₂O₁₀ groups"}, {"frequency_cm-1": 532, "symmetry": "Ag", "relative_intensity": null, "raman_active": true, "kinetic_energy": "O 69%, P 26%", "motion": "bends H₂BP₂O₁₀ groups"}, {"frequency_cm-1": 534, "symmetry": "Bg", "relative_intensity": null, "raman_active": true, "kinetic_energy": "O 84%", "motion": "bends H₂BP₂O₁₀ groups"}, {"frequency_cm-1": 536, "symmetry": "Au (∥ b)", "relative_intensity": 5, "raman_active": false, "kinetic_energy": "O 68%, P 28%", "motion": "bends H₂BP₂O₁₀ groups"}, {"frequency_cm-1": 537, "symmetry": "Bu (⊥ b)", "relative_intensity": 0, "raman_active": false, "kinetic_energy": "O 84%", "motion": "bends H₂BP₂O₁₀ groups"}, {"frequency_cm-1": 560, "symmetry": "Ag", "relative_intensity": null, "raman_active": true, "kinetic_energy": "O 75%, P 19%", "motion": "bends H₂BP₂O₁₀ groups"}, {"frequency_cm-1": 565, "symmetry": "Au (∥ b)", "relative_intensity": 4, "raman_active": false, "kinetic_energy": "O 72%, P 16%", "motion": "bends H₂BP₂O₁₀ groups"}, {"frequency_cm-1": 584, "symmetry": "Bg", "relative_intensity": null, "raman_active": true, "kinetic_energy": "O 83%", "motion": "bends H₂BP₂O₁₀ groups"}, {"frequency_cm-1": 588, "symmetry": "Bu (⊥ b)", "relative_intensity": 17, "raman_active": false, "kinetic_energy": "O 81%", "motion": "bends H₂BP₂O₁₀ groups"}, {"frequency_cm-1": 622, "symmetry": "Ag", "relative_intensity": null, "raman_active": true, "kinetic_energy": "O 72%, P 25%", "motion": "bends H₂BP₂O₁₀ groups"}, {"frequency_cm-1": 626, "symmetry": "Au (∥ b)", "relative_intensity": 0, "raman_active": false, "kinetic_energy": "O 68%, P 25%", "motion": "bends H₂BP₂O₁₀ groups"}, {"frequency_cm-1": 638, "symmetry": "Bg", "relative_intensity": null, "raman_active": true, "kinetic_energy": "O 79%", "motion": "bends H₂BP₂O₁₀ groups"}, {"frequency_cm-1": 650, "symmetry": "Bu (⊥ b)", "relative_intensity": 6, "raman_active": false, "kinetic_energy": "O 76%", "motion": "bends H₂BP₂O₁₀ groups"}, {"frequency_cm-1": 721, "symmetry": "Au (∥ b)", "relative_intensity": 3, "raman_active": false, "kinetic_energy": "O 84%"}, {"frequency_cm-1": 724, "symmetry": "Ag", "relative_intensity": null, "raman_active": true, "kinetic_energy": "O 79%"}, {"frequency_cm-1": 755, "symmetry": "Bu (⊥ b)", "relative_intensity": 8, "raman_active": false, "kinetic_energy": "H 80%", "motion": "bends H₂BP₂O₁₀ groups"}, {"frequency_cm-1": 785, "symmetry": "Bg", "relative_intensity": null, "raman_active": true, "kinetic_energy": "H 82%", "motion": "bends H₂BP₂O₁₀ groups"}, {"frequency_cm-1": 792, "symmetry": "Au (∥ b)", "relative_intensity": 6, "raman_active": false, "kinetic_energy": "H 89%", "motion": "bends H₂BP₂O₁₀ groups"}, {"frequency_cm-1": 803, "symmetry": "Ag", "relative_intensity": null, "raman_active": true, "kinetic_energy": "H 85%", "motion": "bends H₂BP₂O₁₀ groups"}, {"frequency_cm-1": 854, "symmetry": "Bg", "relative_intensity": null, "raman_active": true, "kinetic_energy": "B 44%, O 31%, H 17%"}, {"frequency_cm-1": 858, "symmetry": "Bu (⊥ b)", "relative_intensity": 0, "raman_active": false, "kinetic_energy": "B 43%, O 29%, H 19%"}, {"frequency_cm-1": 922, "symmetry": "Ag", "relative_intensity": null, "raman_active": true, "kinetic_energy": "O 57%, B 40%"}, {"frequency_cm-1": 936, "symmetry": "Au (∥ b)", "relative_intensity": 13, "raman_active": false, "kinetic_energy": "O 61%, B 36%"}, {"frequency_cm-1": 937, "symmetry": "Bu (⊥ b)", "relative_intensity": 69, "raman_active": false, "kinetic_energy": "O 66%, P 26%", "motion": "stretches P–O"}, {"frequency_cm-1": 943, "symmetry": "Bg", "relative_intensity": null, "raman_active": true, "kinetic_energy": "O 69%, P 28%", "motion": "stretches P–O"}, {"frequency_cm-1": 970, "symmetry": "Bu (⊥ b)", "relative_intensity": 37, "raman_active": false, "kinetic_energy": "B 63%, O 30%", "motion": "stretches B–O antisymmetrically"}, {"frequency_cm-1": 972, "symmetry": "Bg", "relative_intensity": null, "raman_active": true, "kinetic_energy": "B 57%, O 33%", "motion": "stretches B–O antisymmetrically"}, {"frequency_cm-1": 983, "symmetry": "Ag", "relative_intensity": null, "raman_active": true, "kinetic_energy": "O 59%, P 39%", "motion": "stretches P–O antisymmetrically"}, {"frequency_cm-1": 993, "symmetry": "Au (∥ b)", "relative_intensity": 73, "raman_active": false, "kinetic_energy": "O 55%, P 35%", "motion": "stretches P–O antisymmetrically"}, {"frequency_cm-1": 997, "symmetry": "Bu (⊥ b)", "relative_intensity": 45, "raman_active": false, "kinetic_energy": "O 54%, P 39%", "motion": "stretches P–O antisymmetrically"}, {"frequency_cm-1": 1011, "symmetry": "Bu (⊥ b)", "relative_intensity": 4, "raman_active": false, "kinetic_energy": "O 71%, B 16%", "motion": "stretches P–O"}, {"frequency_cm-1": 1020, "symmetry": "Bg", "relative_intensity": null, "raman_active": true, "kinetic_energy": "O 70%, B 18%", "motion": "stretches P–O"}, {"frequency_cm-1": 1027, "symmetry": "Au (∥ b)", "relative_intensity": 7, "raman_active": false, "kinetic_energy": "O 60%, B 23%, P 15%", "motion": "stretches P–O"}, {"frequency_cm-1": 1037, "symmetry": "Ag", "relative_intensity": null, "raman_active": true, "kinetic_energy": "O 74%, B 24%"}, {"frequency_cm-1": 1070, "symmetry": "Au (∥ b)", "relative_intensity": 0, "raman_active": false, "kinetic_energy": "O 78%, P 21%", "motion": "stretches P–O"}, {"frequency_cm-1": 1084, "symmetry": "Ag", "relative_intensity": null, "raman_active": true, "kinetic_energy": "O 69%, P 25%", "motion": "stretches P–O"}, {"frequency_cm-1": 1099, "symmetry": "Bg", "relative_intensity": null, "raman_active": true, "kinetic_energy": "O 53%, P 35%", "motion": "stretches P–O antisymmetrically"}, {"frequency_cm-1": 1136, "symmetry": "Ag", "relative_intensity": null, "raman_active": true, "kinetic_energy": "O 58%, P 41%", "motion": "stretches P–O antisymmetrically"}, {"frequency_cm-1": 1136, "symmetry": "Bu (⊥ b)", "relative_intensity": 24, "raman_active": false, "kinetic_energy": "O 57%, P 41%", "motion": "stretches P–O antisymmetrically"}, {"frequency_cm-1": 1145, "symmetry": "Au (∥ b)", "relative_intensity": 15, "raman_active": false, "kinetic_energy": "O 55%, P 37%", "motion": "stretches P–O antisymmetrically"}, {"frequency_cm-1": 1160, "symmetry": "Bg", "relative_intensity": null, "raman_active": true, "kinetic_energy": "O 53%, P 39%", "motion": "stretches P–O antisymmetrically"}, {"frequency_cm-1": 1293, "symmetry": "Ag", "relative_intensity": null, "raman_active": true, "kinetic_energy": "H 90%", "motion": "bends H₂BP₂O₁₀ groups"}, {"frequency_cm-1": 1299, "symmetry": "Au (∥ b)", "relative_intensity": 0, "raman_active": false, "kinetic_energy": "H 88%", "motion": "bends H₂BP₂O₁₀ groups"}, {"frequency_cm-1": 1327, "symmetry": "Bg", "relative_intensity": null, "raman_active": true, "kinetic_energy": "H 82%", "motion": "bends H₂BP₂O₁₀ groups"}, {"frequency_cm-1": 1328, "symmetry": "Bu (⊥ b)", "relative_intensity": 12, "raman_active": false, "kinetic_energy": "H 82%", "motion": "bends H₂BP₂O₁₀ groups"}, {"frequency_cm-1": 3187, "symmetry": "Bu (⊥ b)", "relative_intensity": 100, "raman_active": false, "kinetic_energy": "H 93%", "motion": "stretches O–H"}, {"frequency_cm-1": 3196, "symmetry": "Bg", "relative_intensity": null, "raman_active": true, "kinetic_energy": "H 94%", "motion": "stretches O–H"}, {"frequency_cm-1": 3198, "symmetry": "Au (∥ b)", "relative_intensity": 36, "raman_active": false, "kinetic_energy": "H 93%", "motion": "stretches O–H"}, {"frequency_cm-1": 3206, "symmetry": "Ag", "relative_intensity": null, "raman_active": true, "kinetic_energy": "H 94%", "motion": "stretches O–H"}]}, "ground_state": {"method": "r²SCAN+U", "program": "dft", "energy_above_hull_meV_per_atom": 0, "magnetic_order": "antiferromagnetic"}, "notes_on_the_results": {"notes": ["The Born charges, as means over directions and each element's atoms, are 2.61 for Sr, 3.72 for Fe, 0.71 for H, 2.67 for B, 3.71 for P and −1.78 for O. A line's dipole needn't follow from the mean Born charges, since their principal values run from 0.31 to 1.42 for H, from 3.10 to 4.47 for P and from −3.21 to −0.94 for O.", "The remaining notes are on the crystal's structure and ground state.", "The crystal's relaxation began in space group P-1 with 34 atoms in the primitive cell, and ended within 0.03 Å of the higher symmetry of space group C2/c."]}, "run_times": {"this_property": ["r²SCAN+U finite-difference Γ-point phonons with their ground state (34 atoms, 48 k-points, spin-polarised): 33 min on 16 vCPUs (Intel Xeon).", "r²SCAN+U single point with Berry-phase polarisation, 103 runs (34 atoms, 75 k-points, spin-polarised): 15 to 91 s each on 16 vCPUs, summing to 65 min.", "HSE06 single point (34 atoms, 18 k-points, spin-polarised): 28 s on 16 vCPUs (AMD EPYC).", "HSE06 DFPT permittivity and Born charges with their ground state (34 atoms, 18 k-points, further k-points of its own for the field's response, spin-polarised): 11 min on 32 vCPUs (Intel Xeon).", "Together these used 32 vCPU-hours."]}}